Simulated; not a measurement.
{"formula": "TaO(PO4)", "space_group": "Pnma", "property": "spin–orbit splittings at the band edges", "method": {"name": "r²SCAN with spin–orbit coupling", "program": "dft", "known_error": "In our tests on 11 semiconductors with no atom heavier than tellurium, r²SCAN's split-off energies were typically 5% under the measured ones (in Carrier and Wei, arXiv:cond-mat/0403409), while its gaps are usually too narrow, and its spin splittings have had only one test against measurement (Sakano et al., arXiv:1205.3005)."}, "notes": ["The bands, and so the gap, were made self-consistent with spin–orbit coupling, with no atom moved.", "The crystal has an inversion, which with time reversal keeps every level twofold, so no band's spins are split.", "Coordinates of k are in the reciprocal axes of the conventional cell.", "The remaining notes are on the crystal's structure and ground state.", "In a wide-gap oxide of Ti, V, Nb, Ta, Mo or W, the gap in r²SCAN is typically 0 to 15% below the measured edge of absorption, by our tests."], "structure": {"cell": {"a": 11.329, "b": 5.366, "c": 6.721}, "sites": [["Ta", "4c", 0.0625, 0.25, 0.1684], ["P", "4c", 0.346, 0.25, 0.9724], ["O", "4a", 0, 0, 0], ["O", "4c", 0.215, 0.25, 0.0295], ["O", "4c", 0.4186, 0.25, 0.1647], ["O", "8d", 0.1278, 0.5155, 0.3533]], "relaxed_in": "r²SCAN", "starting_structure": "a calculated one from the Materials Project"}, "values": {"r²SCAN_gap_without_the_coupling_eV": 3.56, "r²SCAN_gap_with_the_coupling_eV": 3.5, "valence_top_at": "zone-boundary point k = (0.5, 0, 0.5)", "conduction_bottom_at": "Γ", "valence_spin_splitting_meV": 0, "valence_spin_splitting_coefficient_α_eV_Å": 0, "conduction_spin_splitting_meV": 0, "conduction_spin_splitting_coefficient_α_eV_Å": 0}, "ground_state": {"method": "r²SCAN", "program": "dft", "energy_above_hull_meV_per_atom": 0, "magnetic_order": "none"}, "notes_on_the_results": {"notes": ["Without the coupling, neither edge is a threefold level that lies clear of the other bands, so no split-off energy is given.", "The remaining notes are on the crystal's structure and ground state.", "The crystal's relaxation began in space group P2_1/m with 28 atoms in the primitive cell, and ended within 0.03 Å of the higher symmetry of space group Pnma."]}, "run_times": {"this_property": ["r²SCAN+SOC single point with band energies (28 atoms, 24 k-points, with a search for the band edges over many further k-points): 19 s on 16 vCPUs (AMD EPYC)."]}}